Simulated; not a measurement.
{"formula": "Mn4Ni15Si", "space_group": "P4/mmm", "property": "plasma frequency and Fermi velocity", "method": {"name": "r²SCAN", "program": "The DFT code and BoltzTraP2 26.3.1", "known_error": "In our tests on 28 metals, its plasma frequencies missed the measured ones by 13% in the median and were mostly too high, most of all in the magnets Fe and FeSn, at 1.7 and 2.6 times the measured."}, "notes": ["BoltzTraP2 interpolated the bands from 4300 irreducible k-points. The sums over the Fermi surface are at 300 K, without spin–orbit coupling. The plasma frequency is Drude's, unscreened. All electrons are taken to have one mean free path λ, which isn't calculated. Correlations that make electrons heavier are left out.", "These are the figures of the magnetic order that is given, and can change much with that order.", "The remaining notes are on the crystal's structure and ground state.", "r²SCAN can give a metal moments that are too large, or that the real one lacks, and can choose the wrong order."], "structure": {"cell": {"a": 3.54, "c": 17.586}, "sites": [["Mn", "2g", 0, 0, 0.1972], ["Mn", "2g", 0, 0, 0.3989], ["Ni", "1c", 0.5, 0.5, 0], ["Ni", "2e", 0, 0.5, 0.5], ["Ni", "2h", 0.5, 0.5, 0.1957], ["Ni", "2h", 0.5, 0.5, 0.3988], ["Ni", "4i", 0, 0.5, 0.0947], ["Ni", "4i", 0, 0.5, 0.2976], ["Si", "1a", 0, 0, 0]], "relaxed_in": "r²SCAN", "starting_structure": "a calculated one from the Alexandria database"}, "values": {"plasma_frequency_eV": 4.3, "rms_fermi_velocity_1e5_m_per_s": 4.16, "resistivity_times_mean_free_path_1e-16_ohm_m2": 13.2, "lowest_plasma_frequency_eV": 3.82, "highest_plasma_frequency_eV": 4.52, "resistivity_times_mean_free_path_along_best_axis_1e-16_ohm_m2": 11.3, "resistivity_times_mean_free_path_along_worst_axis_1e-16_ohm_m2": 19.8, "spin_polarisation_of_current_percent": 52}, "ground_state": {"method": "r²SCAN", "program": "dft", "energy_above_hull_meV_per_atom": 3, "magnetic_order": "ferromagnetic"}, "notes_on_the_results": {"notes": ["The plasma frequency is 4.52 eV in the ab plane and 3.82 along c, with a root mean square of 4.30.", "The resistivity times λ is 11.3 × 10⁻¹⁶ Ω m² in the ab plane and 19.8 along c, with a harmonic mean of 13.2.", "The mean plasma frequency is 3.75 eV for the majority spin and 2.10 eV for the minority spin, which add in squares. In these sums the two spins have 0.15 and 0.30 states per eV and atom, with root-mean-square velocities of 6.34 and 2.48 × 10⁵ m/s. With one relaxation time, the current's spin polarisation is 52%, in favour of the majority spin."]}, "run_times": {"this_property": ["r²SCAN single point with band energies, 47 runs (20 atoms, 968 k-points, spin-polarised): from 44 s (bands at 128 k-points) to 3.6 min (bands at 205 k-points) on 16 vCPUs, summing to 1.9 h.", "BoltzTraP2, band interpolation and Boltzmann transport, 5 runs (20 atoms): from 8 s (31 bands, 45 irreducible k-points) to 38 s (32 bands, 1,600 irreducible k-points) on 4 vCPUs (AMD EPYC), summing to 93 s.", "BoltzTraP2, band interpolation and Boltzmann transport (20 atoms, 32 bands, 4,300 irreducible k-points): 1.9 min on 32 vCPUs (AMD EPYC).", "Together these used 31 vCPU-hours."]}}